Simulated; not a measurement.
{"formula": "AuBr", "space_group": "P4_2/ncm", "property": "Seebeck coefficient against doping and temperature", "of": {"carriers": "electrons"}, "method": {"name": "Boltzmann equation at a constant relaxation time, on r²SCAN's bands with spin–orbit coupling and without rVV10", "program": "The DFT code and BoltzTraP2 26.3.1", "known_error": "In our only tests with gaps over 1 eV in r²SCAN, on three oxides and TiCoSb, whose gaps reach 2.2 eV, it fell short of all 14 measured coefficients, typically by a third. Our checks add no k-points between the lines that a note describes, so a value can occasionally be off by several times what they show, above all where many bands cross near an edge, as in a supercell."}, "notes": ["Each mass is that of one parabolic band with as many electrons and the same conductivity or Seebeck coefficient.", "The values without an axis are for grains of all orientations side by side.", "While one sign of carrier conducts, the coefficient depends on how the relaxation time changes with energy, and not on its length. The second set of values has scattering in proportion to the density of states, which in doped crystals missed measurements by more, nearly always falling short, and sometimes had the wrong sign.", "Doping only moves the Fermi level in the static crystal's bands, which is crude at 10²¹ per cm³. Phonon drag and polarons are left out, and whether the crystal can be so doped or so heated isn't calculated.", "The remaining notes are on the crystal's structure and ground state.", "In our tests on compounds of Rh, Ir, Pd, Pt or Au with oxygen or a halogen, the gap in r²SCAN+rVV10 was typically 30 to 50% narrower than HSE06's, which may itself be too wide."], "structure": {"origin_choice": 2, "cell": {"a": 4.156, "c": 12.6}, "sites": [["Au", "4c", 0, 0, 0.5], ["Br", "4e", 0.25, 0.25, 0.1584]], "relaxed_in": "r²SCAN+rVV10", "starting_structure": "a measured one from the Crystallography Open Database"}, "values": {"net_doping_per_cm3": [1e+18, 1e+19, 1e+20, 1e+21], "seebeck_coefficient_microvolt_per_K": {"300 K": [-456, -263, -113, -80], "600 K": [-607, -412, -243, -131], "900 K": [-710, -513, -325, -166]}, "seebeck_coefficient_with_scattering_by_density_of_states_microvolt_per_K": {"300 K": [-407, -215, -50, 0], "600 K": [-495, -298, -114, -8], "900 K": [-569, -371, -181, -38]}, "seebeck_coefficient_by_axis_microvolt_per_K": {"a": {"300 K": [-452, -259, -110, -83], "600 K": [-603, -408, -241, -134], "900 K": [-710, -513, -326, -170]}, "c": {"300 K": [-464, -271, -120, null], "600 K": [-614, -419, -246, -126], "900 K": [-710, -513, -324, -161]}}, "conductivity_over_relaxation_time_1e18_per_ohm_m_s": {"300 K": [0.039, 0.39, 3.9, 34], "600 K": [0.037, 0.37, 3.6, 30], "900 K": [0.03, 0.3, 3.0, 25]}, "conductivity_over_relaxation_time_by_axis_1e18_per_ohm_m_s": {"a": {"300 K": [0.039, 0.39, 3.7, 32], "600 K": [0.035, 0.35, 3.4, 28], "900 K": [0.029, 0.29, 2.8, 24]}, "c": {"300 K": [0.039, 0.4, 4.3, 39], "600 K": [0.04, 0.4, 4.0, 33], "900 K": [0.034, 0.34, 3.3, 28]}}, "undoped_seebeck_coefficient_microvolt_per_K": {"900 K": 101}, "undoped_seebeck_coefficient_with_scattering_by_density_of_states_microvolt_per_K": {"900 K": -477}, "undoped_seebeck_coefficient_by_axis_microvolt_per_K": {"a": {"900 K": 363}, "c": {"900 K": -1145}}, "undoped_conductivity_over_relaxation_time_1e18_per_ohm_m_s": {"900 K": 0.00026}, "undoped_conductivity_over_relaxation_time_by_axis_1e18_per_ohm_m_s": {"a": {"900 K": 0.00032}, "c": {"900 K": 0.00013}}, "undoped_carriers_of_each_sign_per_cm3": {"900 K": 3900000000000000.0}, "fermi_level_above_the_conduction_band_bottom_eV": {"300 K": [-0.07, -0.01, 0.1, 0.26], "600 K": [-0.21, -0.09, 0.05, 0.23], "900 K": [-0.39, -0.21, -0.03, 0.19]}, "conductivity_mass_in_electron_masses": {"300 K": [0.72, 0.72, 0.73, 0.82], "600 K": [0.77, 0.77, 0.79, 0.95], "900 K": [0.93, 0.93, 0.95, 1.1]}, "seebeck_mass_in_electron_masses": {"300 K": [0.75, 0.76, 0.9, 2.8], "600 K": [1.2, 1.2, 1.5, 2.5], "900 K": [1.8, 1.8, 1.9, 2.4]}, "highest_power_factor_over_relaxation_time_1e10_W_per_m_K2_s": {"300 K": 22, "600 K": 51, "900 K": 69}, "doping_at_that_power_factor_per_cm3": {"300 K": 1e+21, "600 K": 1e+21, "900 K": 1e+21}, "seebeck_coefficient_at_that_power_factor_microvolt_per_K": {"300 K": -80, "600 K": -131, "900 K": -166}, "with_a_coefficient_of_at_least_100_microvolt_per_K": {"highest_power_factor_over_relaxation_time_1e10_W_per_m_K2_s": {"300 K": null}, "doping_at_that_power_factor_per_cm3": {"300 K": null}, "seebeck_coefficient_at_that_power_factor_microvolt_per_K": {"300 K": null}}, "gap_of_these_bands_eV": 1.75}, "ground_state": {"method": "r²SCAN+rVV10", "program": "dft", "energy_above_hull_meV_per_atom": 8, "magnetic_order": "none"}, "notes_on_the_results": {"notes": ["The bands have a gap of 1.75 eV, against a gap of 1.83 eV without spin–orbit coupling.", "The sums count the calculated bands' states within 1.2 eV of the band edges, with BoltzTraP2's limit on the Fermi function's argument (fd._FD_XMAX) set to 60. For the second set, our script finds the mean squared velocity at each energy in bins of 0.005 meV, on up to eight randomly shifted k-meshes.", "BoltzTraP2 interpolated the bands from 662 k-points that symmetry leaves distinct, and misses further points near the edges by about 1 meV. The crystal's lattice planes lie up to 12.6 Å apart, so each k-point near a band edge was put on a line of 12 across the zone, at right angles to those planes. As a check, the sums were repeated with lines of half as many, and with a Fourier series that is smoother from one line to the next, each time with other random shifts. That changes the given tables of Seebeck coefficients and conductivities by 5% or less, with a coefficient's size taken as at least 86 μV/K and at most 500. Any that it changes by over 5%, or doesn't give, is null, as is an axis's coefficient wherever its conductivity is. So is any mass or power factor that rests on one, or itself changes by over 10%, or whose best doping isn't settled.", "The undoped values hang on the gap, and the coefficient above all on the assumption that electrons and holes have the same relaxation time. At 900 K the two sets disagree even in its sign, so the bands alone don't settle it. At 900 K they hold only for a perfect crystal, since a real one's defects can outnumber so few carriers. At 300 and 600 K so few carriers cross the gap that they aren't given.", "The highest power factor is sought among the dopings of 10¹⁷ to 10²¹ per cm³ that give the coefficient the carriers' own sign, and leave the Fermi level within 0.5 eV of the gap. At 300, 600 and 900 K it is still rising at one of those limits. At 300 K its coefficient is under 100 μV/K in size, so the carriers' own conduction of heat would leave a poor thermoelectric.", "The remaining notes are on the crystal's structure and ground state.", "An estimate puts this formula's other structure higher. It rests on a stored DFT result in the DFT code's r²SCAN+D4, shifted by a fit to the scale of the DFT code's r²SCAN+rVV10. Only the shift depends on a structure that a learned potential relaxed."]}, "run_times": {"this_property": ["r²SCAN single point, 2 runs (8 atoms): 7 s (50 k-points) and 8 s (243 k-points) on 4 vCPUs (AMD EPYC).", "r²SCAN single point with band energies, 6 runs (8 atoms, 50 k-points): from 5 s to 7 s (both of those: bands at 6 k-points) on 4 vCPUs (AMD EPYC), summing to 36 s.", "r²SCAN+SOC single point with band energies, 4 runs (8 atoms, 50 k-points): from 9 s (bands at 29 k-points) to 28 s (bands at 181 k-points) on 16 vCPUs (AMD EPYC), summing to 73 s.", "r²SCAN+SOC single point with band energies, 2 runs (8 atoms, 50 k-points, bands at 151 k-points): 3.6 to 4.0 min each on 4 vCPUs (Intel Xeon).", "BoltzTraP2, band interpolation and Boltzmann transport, 3 runs (8 atoms, 8 bands): from 20 s to 33 s (both of those: 662 irreducible k-points) on 4 vCPUs (AMD EPYC), summing to 82 s.", "Together these used 59 vCPU-minutes."]}}